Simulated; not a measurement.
{"material": "amorphous SiO₂/largely crystalline HfO₂ with an oxide layer of 50% Hg and 50% Mo", "family": "dipole layers between amorphous silica and largely crystalline hafnia", "design": {"dopant": "Mo", "codopant": "Hg", "share": 50}, "added_cations_1e14_per_cm2": {"Hg": 3.63, "Mo": 3.63}, "method": "Learned potentials made this structure. NEP89 quenched the two films, and PET-MAD relaxed them, and then, with every mass set to 25 u, melted the middle of the stack at 5000 K, held it at 3200 K for 4.5 ps, cooled it to 1400 K in 9 ps and then to 100 K, and relaxed it. r²SCAN at 500 eV (PAW, Γ point, dipole correction) then relaxed it for up to 12 steps, towards 0.12 eV/Å. Atoms tagged 0 stayed where the potentials put them, and those tagged 2 moved as one body. The undoped stacks' and crystalline oxides' values were calculated beforehand in the DFT code, with the same PAW files. A threshold shift is the vacuum step of a blank, which is the same stack with a layer of HfO₂, less this stack's.", "check_against_measurements": "This method missed its check: for six elements, differences between mean shifts were 0.32 V off, where 0.25 was allowed and predicting no change gives 0.44. That supports a large change's direction, and not its size. The other quantities are unchecked. No measured shift was compared for Hg. No measured shift was compared for Mo.", "limits": "There is no silicon channel, gate metal or fixed charge, and the layer was put at the interface by hand. The potentials have no explicit long-range electrostatics. PET-MAD's energies favour large dipoles more than r²SCAN's do, so it probably exaggerates differences between layers. The slab's free faces can set its gap. The melt's height is fixed by an assumed volume for each oxide, which the added thickness mostly repeats.", "note": "This is one small glass. Its step scatters from glass to glass by 0.6 to 1.2 V, depending on the layer, so only the mean of many is a prediction. A state's shares are as the DFT code divides it among the atoms, and another division would give other shares.", "zero_of_the_shifts": "The blank only adds HfO₂ to HfO₂, which should shift nothing, yet its vacuum step lies 0.26 ± 0.05 V from that of the stack with no layer, for an unknown cause. So the zero of these shifts is unsure by about that much, and those from the blank were mostly more negative than the measured ones.", "threshold_shift_of_all_cells_V": {"mean": -0.669, "standard_error": 0.073, "cells": 98, "mean_from_the_stack_with_no_layer": -0.416}, "r2SCAN": {"vacuum_step_hafnia_less_silica_eV": -1.503, "slab_gap_eV": 1.528, "highest_filled_state_shares": {"O": 0.95, "Si": 0.0, "Hf": 0.03, "Mo": 0.01, "Hg": 0.01}, "lowest_empty_state_shares": {"O": 0.38, "Si": 0.01, "Hf": 0.02, "Mo": 0.1, "Hg": 0.49}, "threshold_shift_V": 0.412, "largest_force_left_eV_per_angstrom": 0.426, "dopants": {"Hg": {"effective_coordination_number": 2.62, "oxygen_bond_angstrom": 2.274, "share_of_its_oxygens_on_Si": 0.22, "share_of_its_oxygens_on_Hf": 0.56}, "Mo": {"effective_coordination_number": 4.28, "oxygen_bond_angstrom": 1.81, "share_of_its_oxygens_on_Si": 0.0, "share_of_its_oxygens_on_Hf": 0.67}}, "Si_O_Si_bridges": 47, "oxygens_on_one_Si": 2, "O_O_bonds": 1}, "structure_from_the_learned_potentials": {"cell_angstrom": [10.5, 10.5, 30.0], "elements": "O O O Si O O Si Si O O O O O O Si O O Si Si O O O Si O O Si Si Si Si O O O Si Si O O O O O O O O O Si O Si O O O O O O Si Si Si O Si O Si O Si O O Si O Si Si O O O O O O O Hf Hf O O O Hf O O O Hf O Hf Hf O O O O Hf O Hf O O Hf O Hf O Hf O O Hf O Hf O O O O O O Hf O O O O Hf Hf Hf O O O O O Hf O Hf O O O Hf Hf Hf O O Hf O Hf O O O O O O O O Mo O Hg O Mo Hg O O O O Mo Mo O Hg O O O O O O Hg", "tags": "010101000100110001111001111100000010100001110011001100111000000011110011212111122111122221111111211112222122122221112211222111121211211221221121111111111111111111111111", "positions_angstrom": [[1.491, 1.993, 8.778], [0.502, 4.433, 12.147], [9.067, 2.102, 5.272], [4.819, 9.142, 11.475], [9.126, 8.83, 7.43], [2.501, 6.169, 12.077], [10.117, 4.784, 8.154], [3.852, 3.66, 6.441], [1.049, 8.034, 7.496], [5.076, 8.198, 10.189], [8.272, 7.332, 5.429], [5.706, 0.946, 7.999], [7.437, 2.181, 9.656], [0.314, 10.126, 9.002], [5.2, 6.271, 7.056], [8.322, 10.027, 5.234], [3.523, 3.583, 8.001], [0.734, 0.962, 9.797], [2.078, 4.644, 11.771], [3.63, 2.312, 10.346], [8.79, 8.922, 11.609], [2.605, 4.09, 5.529], [10.39, 8.672, 8.432], [1.749, 0.622, 11.018], [9.243, 6.305, 11.697], [8.468, 2.148, 10.918], [7.581, 9.956, 11.392], [9.669, 4.78, 11.314], [1.323, 4.971, 5.903], [8.034, 4.657, 5.626], [4.728, 7.453, 6.05], [4.507, 6.543, 8.503], [7.152, 0.854, 8.75], [3.943, 8.838, 6.346], [2.52, 7.774, 10.002], [4.949, 4.838, 6.351], [9.984, 4.734, 9.725], [9.481, 3.463, 7.45], [6.614, 1.457, 5.553], [8.233, 0.871, 7.531], [0.058, 4.29, 5.164], [7.31, 10.095, 9.764], [3.508, 1.253, 12.945], [3.888, 7.873, 9.146], [1.112, 4.947, 7.531], [1.286, 8.006, 5.884], [9.937, 1.714, 10.389], [2.177, 4.334, 10.167], [4.82, 10.1, 5.919], [6.773, 6.34, 7.317], [8.556, 3.625, 11.602], [10.048, 7.706, 9.663], [9.26, 3.594, 5.833], [5.319, 1.043, 6.409], [2.685, 3.065, 9.277], [3.555, 8.52, 12.325], [3.282, 1.101, 11.376], [9.29, 6.03, 7.514], [9.034, 8.709, 5.805], [0.013, 8.662, 5.156], [8.076, 6.075, 6.433], [2.578, 8.879, 5.495], [1.52, 6.485, 5.406], [8.101, 0.973, 5.908], [6.275, 9.337, 12.156], [2.324, 7.69, 11.622], [9.843, 7.769, 11.271], [0.789, 8.109, 11.952], [3.565, 8.89, 7.925], [4.25, 2.17, 6.013], [4.34, 0.016, 10.828], [7.951, 0.959, 11.901], [6.852, 5.422, 24.138], [4.732, 3.707, 20.581], [4.139, 5.66, 24.238], [4.17, 9.679, 20.385], [3.079, 4.304, 15.616], [3.016, 1.083, 20.838], [0.462, 1.95, 19.399], [4.256, 1.757, 24.277], [8.163, 0.308, 24.28], [4.992, 1.908, 18.766], [2.533, 1.608, 17.918], [6.964, 0.318, 18.867], [8.674, 6.326, 18.131], [6.921, 7.35, 23.451], [1.357, 3.616, 22.668], [5.218, 7.372, 24.671], [10.437, 3.54, 24.257], [7.454, 3.967, 21.017], [6.267, 5.615, 19.533], [6.199, 3.541, 19.099], [10.158, 6.996, 20.562], [6.697, 2.369, 15.605], [8.251, 1.428, 21.931], [2.298, 6.461, 21.172], [9.514, 9.13, 24.073], [1.844, 3.773, 20.772], [1.045, 5.505, 19.814], [7.722, 2.257, 19.049], [9.292, 2.308, 20.313], [7.98, 8.108, 24.844], [8.266, 6.232, 22.307], [9.13, 5.159, 23.831], [5.647, 2.006, 22.844], [0.999, 0.171, 18.762], [2.67, 2.166, 23.196], [4.85, 5.447, 22.423], [3.213, 9.398, 22.148], [2.285, 5.072, 23.675], [2.934, 0.049, 24.437], [8.439, 9.063, 22.362], [6.341, 3.928, 22.689], [10.45, 6.858, 15.76], [4.506, 7.767, 20.017], [6.435, 8.516, 15.203], [10.213, 6.819, 24.317], [4.129, 8.986, 23.907], [4.202, 5.86, 20.367], [3.564, 2.743, 14.291], [4.587, 3.707, 24.752], [5.447, 0.067, 24.397], [7.974, 3.347, 23.736], [4.582, 1.532, 15.994], [9.713, 4.391, 19.861], [8.286, 5.834, 20.238], [2.841, 9.83, 18.854], [9.341, 1.851, 23.614], [0.747, 10.093, 20.807], [0.162, 0.402, 24.225], [7.086, 8.648, 18.944], [3.174, 2.634, 19.685], [6.783, 0.167, 22.772], [9.622, 8.952, 20.592], [8.85, 0.132, 19.666], [2.833, 7.4, 24.133], [1.643, 0.27, 22.704], [7.357, 0.614, 16.847], [1.249, 6.877, 22.926], [5.754, 8.821, 22.504], [0.212, 1.956, 22.091], [0.061, 5.178, 22.332], [0.791, 8.846, 23.04], [5.985, 0.127, 20.686], [1.367, 2.261, 14.852], [0.867, 6.446, 18.103], [8.79, 2.537, 15.292], [3.833, 0.401, 17.223], [2.983, 3.806, 12.751], [1.513, 5.545, 15.772], [6.374, 3.71, 17.11], [10.479, 2.247, 15.968], [4.831, 5.451, 16.211], [5.49, 3.314, 14.364], [2.949, 9.893, 16.203], [0.061, 0.734, 16.925], [0.244, 3.561, 17.029], [7.544, 9.859, 15.284], [9.83, 7.451, 17.377], [8.703, 8.628, 16.668], [5.861, 7.39, 17.573], [10.462, 8.837, 18.569], [3.049, 5.016, 18.996], [5.206, 9.918, 17.978], [8.903, 9.642, 14.287], [7.798, 7.995, 19.986], [6.686, 0.69, 14.412], [6.071, 6.337, 13.783]]}, "structure_after_r2SCAN": {"cell_angstrom": [10.5, 10.5, 30.0], "elements": "O O O Si O O Si Si O O O O O O Si O O Si Si O O O Si O O Si Si Si Si O O O Si Si O O O O O O O O O Si O Si O O O O O O Si Si Si O Si O Si O Si O O Si O Si Si O O O O O O O Hf Hf O O O Hf O O O Hf O Hf Hf O O O O Hf O Hf O O Hf O Hf O Hf O O Hf O Hf O O O O O O Hf O O O O Hf Hf Hf O O O O O Hf O Hf O O O Hf Hf Hf O O Hf O Hf O O O O O O O O Mo O Hg O Mo Hg O O O O Mo Mo O Hg O O O O O O Hg", "tags": "010101000100110001111001111100000010100001110011001100111000000011110011212111122111122221111111211112222122122221112211222111121211211221221121111111111111111111111111", "positions_angstrom": [[1.491, 1.993, 8.778], [0.475, 4.504, 12.148], [9.067, 2.102, 5.272], [4.875, 9.125, 11.454], [9.126, 8.83, 7.43], [2.582, 6.113, 12.072], [10.117, 4.784, 8.154], [3.852, 3.66, 6.441], [1.049, 8.034, 7.496], [5.111, 8.194, 10.171], [8.272, 7.332, 5.429], [5.706, 0.946, 7.999], [7.425, 2.179, 9.665], [0.287, 10.138, 8.981], [5.2, 6.271, 7.056], [8.322, 10.027, 5.234], [3.523, 3.583, 8.001], [0.709, 0.964, 9.776], [2.056, 4.598, 11.782], [3.611, 2.271, 10.357], [8.871, 8.989, 11.621], [2.605, 4.09, 5.529], [10.39, 8.672, 8.432], [1.713, 0.579, 10.991], [9.209, 6.337, 11.686], [8.46, 2.162, 10.92], [7.621, 9.974, 11.401], [9.639, 4.813, 11.303], [1.323, 4.971, 5.903], [8.034, 4.657, 5.626], [4.728, 7.453, 6.05], [4.507, 6.543, 8.503], [7.152, 0.854, 8.75], [3.943, 8.838, 6.346], [2.562, 7.789, 10.027], [4.949, 4.838, 6.351], [9.983, 4.745, 9.728], [9.481, 3.463, 7.45], [6.614, 1.457, 5.553], [8.233, 0.871, 7.531], [0.058, 4.29, 5.164], [7.318, 10.103, 9.783], [3.394, 1.151, 12.955], [3.911, 7.879, 9.132], [1.112, 4.947, 7.531], [1.286, 8.006, 5.884], [9.925, 1.719, 10.394], [2.178, 4.303, 10.184], [4.82, 10.1, 5.919], [6.773, 6.34, 7.317], [8.549, 3.64, 11.597], [10.087, 7.714, 9.681], [9.26, 3.594, 5.833], [5.319, 1.043, 6.409], [2.69, 3.047, 9.274], [3.648, 8.408, 12.37], [3.228, 1.062, 11.374], [9.29, 6.03, 7.514], [9.034, 8.709, 5.805], [0.013, 8.662, 5.156], [8.076, 6.075, 6.433], [2.578, 8.879, 5.495], [1.52, 6.485, 5.406], [8.101, 0.973, 5.908], [6.312, 9.326, 12.155], [2.346, 7.626, 11.618], [9.859, 7.777, 11.278], [0.826, 8.043, 11.98], [3.565, 8.89, 7.925], [4.25, 2.17, 6.013], [4.297, -0.03, 10.855], [7.942, 0.982, 11.931], [6.635, 5.435, 24.183], [4.519, 3.751, 20.541], [3.923, 5.672, 24.283], [3.975, 9.64, 20.442], [2.826, 4.124, 15.663], [2.848, 1.077, 20.806], [0.307, 1.95, 19.401], [4.04, 1.769, 24.322], [7.947, 0.32, 24.325], [4.801, 1.933, 18.757], [2.345, 1.508, 17.927], [6.794, 0.294, 18.962], [8.486, 6.33, 18.167], [6.705, 7.362, 23.496], [1.141, 3.628, 22.714], [5.002, 7.385, 24.716], [10.221, 3.552, 24.302], [7.102, 4.122, 20.99], [6.025, 5.671, 19.282], [5.987, 3.518, 19.098], [9.961, 6.986, 20.635], [6.478, 2.155, 15.607], [8.018, 1.478, 21.97], [2.093, 6.451, 21.223], [9.298, 9.143, 24.118], [1.66, 3.75, 20.821], [0.829, 5.457, 19.91], [7.511, 2.252, 19.118], [9.148, 2.251, 20.345], [7.764, 8.12, 24.889], [8.05, 6.245, 22.352], [8.913, 5.172, 23.876], [5.43, 2.019, 22.889], [0.839, 0.15, 18.809], [2.454, 2.179, 23.241], [4.634, 5.459, 22.468], [2.992, 9.405, 22.187], [2.069, 5.085, 23.72], [2.718, 0.061, 24.482], [8.222, 9.076, 22.408], [6.125, 3.941, 22.734], [10.359, 6.884, 15.838], [4.328, 7.735, 20.058], [6.148, 8.188, 15.739], [9.996, 6.832, 24.362], [3.913, 8.999, 23.952], [3.929, 5.85, 20.42], [3.323, 2.59, 14.35], [4.37, 3.72, 24.797], [5.231, 0.08, 24.442], [7.758, 3.359, 23.781], [4.354, 1.467, 16.049], [9.484, 4.372, 19.93], [8.109, 5.853, 20.296], [2.672, 9.753, 18.876], [9.125, 1.864, 23.659], [0.569, 10.115, 20.845], [-0.054, 0.414, 24.27], [6.926, 8.63, 19.024], [2.959, 2.621, 19.669], [6.567, 0.179, 22.817], [9.456, 8.949, 20.693], [8.688, 0.136, 19.749], [2.616, 7.412, 24.178], [1.427, 0.283, 22.749], [7.231, 0.505, 16.92], [1.033, 6.89, 22.971], [5.538, 8.833, 22.549], [-0.009, 1.968, 22.117], [-0.15, 5.183, 22.353], [0.575, 8.859, 23.085], [5.775, 0.128, 20.726], [1.128, 2.064, 14.788], [0.649, 6.395, 18.195], [8.536, 2.29, 15.222], [3.645, 0.278, 17.266], [2.864, 3.713, 12.801], [1.324, 5.439, 15.8], [6.16, 3.663, 17.047], [10.244, 2.093, 15.907], [4.892, 5.112, 15.861], [5.304, 3.131, 14.371], [2.877, 9.726, 16.184], [-0.132, 0.651, 16.96], [-0.035, 3.484, 16.873], [7.29, 9.599, 15.507], [9.718, 7.425, 17.461], [8.574, 8.638, 16.756], [5.96, 7.148, 17.66], [10.311, 8.81, 18.642], [2.79, 5.026, 19.03], [5.054, 9.903, 18.036], [8.46, 9.337, 14.322], [7.64, 8.012, 20.096], [6.34, 0.352, 14.616], [4.248, 7.163, 14.308]]}, "run_times": ["melt and quench of 2 cells with the learned potential PET-MAD, 64 runs (168 atoms): 3,523 to 6,731 s each on 4 vCPUs (AMD EPYC, Intel Xeon).", "r²SCAN relaxation, 121 runs (168 atoms): 166 to 1,417 s each on 16 vCPUs (AMD EPYC, Intel Xeon).", "HSE06 single point, 3 runs (168 atoms): 482 to 1,076 s each on 16 vCPUs (AMD EPYC, Intel Xeon)."]}